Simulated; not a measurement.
{"formula": "VIrGe", "space_group": "F-43m", "property": "surface energy and band edges", "of": {"face": "(1 1 1)", "terminations": ["Ge, with Ir at 0.84 Å beneath it as cut", "V, with Ir at 0.84 Å beneath it as cut"]}, "method": {"name": "r²SCAN on a slab", "program": "dft"}, "notes": ["The cut breaks 20.6 V–Ge (2.90 Å), 6.9 Ir–Ge (2.51 Å) and 6.9 V–Ir (2.51 Å) bonds per nm², for the two new faces together.", "The slab's two sides differ, so its energy and stress are their means, and any pair of numbers is in the order of the terminations.", "The slab is bare and stoichiometric. A learned potential (PET-OMat) chose its cut.", "The values leave out spin–orbit coupling.", "The remaining notes are on the crystal's structure and ground state.", "In an intermetallic compound, boride, carbide or silicide of a transition metal, the gap in r²SCAN can be too wide as well as too narrow."], "caution": "Some of these results are doubtful; see the notes after them.", "values": {"mean_surface_energy_J_per_m2": null, "ionisation_energy_eV": null, "electron_affinity_eV": null}, "structure": {"cell": {"a": 5.797}, "sites": [["V", "4a", 0, 0, 0], ["Ir", "4c", 0.25, 0.25, 0.25], ["Ge", "4b", 0.5, 0.5, 0.5]], "relaxed_in": "r²SCAN", "starting_structure": "a calculated one from the Alexandria database", "slab": {"atoms": 21, "thickness_A": 23.4, "surface_cell": {"a": 4.1, "b": 4.1, "gamma": 120.0}}}, "ground_state": {"method": "r²SCAN", "program": "dft", "energy_above_hull_meV_per_atom": 0, "magnetic_order": "none"}, "notes_on_the_results": {"notes": ["As cut, the slab has an electric field inside, from a polar cut or from charge that passes between its sides, and it wasn't relaxed. Another termination of this face needn't have one. Such a field tilts a slab's levels, and makes its energy depend on its thickness. So its figures are unreliable, and none is given as a value."], "on_the_method": {"known_error": "None applies, since it gives no value."}}, "run_times": {"this_property": ["The learned potential PET-OMat, first guess at the structure, which DFT may not use (3 atoms): 7 s on 4 vCPUs (AMD EPYC).", "The learned potential PET-OMat, screening and relaxations of candidate slabs, 4 runs (at most 128 atoms): from 27 s (1 face) to 2.4 min (7 faces) on 16 vCPUs, summing to 4.3 min.", "r²SCAN single point, 15 runs: from 8 s (3 atoms, 539 k-points) to 73 s (3 atoms, 4,480 k-points) on 4 vCPUs, summing to 8.7 min.", "r²SCAN single point, 18 runs: from 18 s (15 atoms, 196 k-points, cell with vacuum) to 5.0 min (72 atoms, 56 k-points, cell with vacuum) on 16 vCPUs, summing to 26 min.", "r²SCAN relaxation in a fixed cell, 15 runs (cell with vacuum): from 13 s (15 atoms, 36 k-points, 5 steps) to 11 min (72 atoms, 30 k-points, 6 steps) on 16 vCPUs, summing to 25 min.", "HSE06 single point with band energies (3 atoms, 7×7×7 k-mesh, bands at 8 k-points): 11 s on 16 vCPUs (AMD EPYC).", "r²SCAN single point with band energies (3 atoms, 7×7×7 k-mesh, bands at 1 k-point): 4 s on 4 vCPUs (AMD EPYC).", "HSE06 single point, 5 runs (cell with vacuum): from 67 s (15 atoms, 25 k-points) to 9.5 min (54 atoms, 9 k-points) on 16 vCPUs, summing to 18 min.", "Together these used 20 vCPU-hours.", "These runs were for 6 cuts of its faces together."]}}